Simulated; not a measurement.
{"formula": "Y3RuRh2", "space_group": "Cmmm", "property": "Bader charges", "method": {"name": "r²SCAN, with Bader's analysis of the density", "program": "our DFT code", "known_error": "In our tests on over 100 crystals, our DFT code's and VASP's mean charges of an element differed by 0.01 e in the median, and by about 0.3 e at most, in perchlorates, where our DFT code's match a calculation with all the electrons."}, "notes": ["Sites are numbered by element in the order of the structure's list, and are given only where an element's atoms differ by 0.05 e or more.", "A Bader charge is not an oxidation state: in a salt it's usually smaller, and in an alloy it also counts how the atoms share the space.", "Our own script averages the atoms' charges, and gives any maximum of the density on a bond between two like atoms of a non-metal or metalloid to those atoms.", "Electrons between the atoms, as in an electride, count as an atom's unless the density has a maximum there."], "values": {"mean_charges_e": {"Y": 1.57, "Ru": -1.6, "Rh": -1.56}, "charges_of_unlike_sites_e": {"Rh1": -1.62, "Rh2": -1.52, "Rh3": -1.56}, "mean_basin_volumes_Å3": {"Y": 14.4, "Ru": 25.2, "Rh": 25.1}}, "structure": {"cell": {"a": 4.818, "b": 14.451, "c": 6.812}, "sites": [["Y", "4k", 0, 0, 0.2481], ["Y", "8n", 0, 0.3325, 0.2475], ["Ru", "4i", 0, 0.1664, 0], ["Rh", "2b", 0.5, 0, 0], ["Rh", "2c", 0.5, 0, 0.5], ["Rh", "4j", 0, 0.1659, 0.5]], "relaxed_in": "r²SCAN", "starting_structure": "a calculated one from the Alexandria database"}, "ground_state": {"method": "r²SCAN", "program": "our DFT code", "energy_above_hull_meV_per_atom": 0, "magnetic_order": "none"}, "run_times": {"this_property": ["Our DFT code, r²SCAN single point with Bader charges (12 atoms, 420 k-points): 13 s on 16 vCPUs (AMD EPYC)."]}}